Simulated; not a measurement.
{"formula": "PbPaF6", "space_group": "Fm-3m", "property": "relaxed structure and formation energy", "method": {"name": "r²SCAN", "program": "dft", "known_error": "On compounds of Pa to Cm in our tests, with or without rVV10, it missed over 50 measured formation enthalpies by 0.07 to 0.08 eV per atom and 147 volumes by 2.2% on average. Its competing phases and elements may have used any of our builds. Put on one zero, their energies agreed within 0.13 meV per atom in nine of ten, but about one magnetic run in fifty ended in another state."}, "notes": ["A learned potential took the relaxation's first steps, and DFT finished it. No distortion of lower symmetry was looked for, except any that an order of spins or orbitals brings, so the crystal may be unstable against one.", "The values with spin–orbit coupling rest on a further run, with no atom moved and the spins started along c. All the others leave it out. With Pa to Cm we haven't tested the coupling's effect on the formation energy against measurement, and it can differ much between functionals and between programs.", "The hull is built from a list of measured and predicted phases of these elements, in the same method. Most of those were relaxed by a learned potential and then loosely by DFT, which in a few left the potential's cell as it was.", "In our tests the cohesive energies of Th to Cm missed by up to 1 eV per atom.", "Without spin–orbit coupling, which lowers free atoms of Tl, Pb, Bi and Po, the cohesive energy is too high.", "The formation energy is relative to fcc Pb, tetragonal Pa and F₂ molecules.", "Our list of phases has no other structure of this formula, so none was compared.", "Few compounds of Pa have been made, so a missing competing phase is likelier than usual.", "A partly filled 5f shell has several states in r²SCAN, and a calculation can end in one that is up to 0.1 eV per atom above the lowest, with another gap and another ranking of the magnetic orders.", "The moments on protactinium are the spins alone, without the orbital moment, which opposes the spin and is usually as large or larger. The real moments on protactinium, and their order, may be quite different, or they may vanish.", "Protactinium has no stable isotope, so this crystal is radioactive.", "With spin–orbit coupling a gap in r²SCAN is usually too narrow, so it needn't be nearer the real one than the gap without.", "r²SCAN can choose the wrong magnetic order, or give one to a crystal that really has none."], "caution": "Some of these results are doubtful; see the notes after them.", "values": {"formation_energy_eV_per_atom": -3.486, "energy_above_hull_meV_per_atom": 72, "cohesive_energy_eV_per_atom": 5.29, "band_gap_eV": 1.58, "gap_is_direct": true, "least_direct_gap_eV": 1.58, "density_g_per_cm3": 4.54, "volume_Å3_per_atom": 25.27, "magnetic_order": "ferromagnetic", "kind_of_order_is_decided_in_this_method": false, "net_moment_μB_per_formula_unit": 1.0, "formation_energy_with_spin_orbit_eV_per_atom": -3.434, "band_gap_with_spin_orbit_eV": 0.93, "dimensions_of_bonding": 3, "is_polar": false, "nearest_neighbours_Å": {"Pa–F": 2.2, "Pb–F": 2.46}, "neighbours": {"Pb": "6 F at 2.46 Å [PbF₆ octahedron]", "Pa": "6 F at 2.20 Å [PaF₆ octahedron]", "F": "1 Pa at 2.20 Å and 1 Pb at 2.46 Å"}, "lowest_mixture_of_other_formulas": [{"formula": "Pa2F9", "space_group": "I-43m", "share_of_atoms": 0.688, "formation_energy_eV_per_atom": -4.128, "structure_is_by_analogy": true}, {"formula": "PbF2", "space_group": "Fm-3m", "share_of_atoms": 0.281, "formation_energy_eV_per_atom": -2.557, "structure_is_from": "the Materials Project"}, {"formula": "Pb", "share_of_atoms": 0.031}], "energy_above_that_mixture_meV_per_atom": 72}, "structure": {"cell": {"a": 9.316}, "sites": [["Pb", "4a", 0, 0, 0], ["Pa", "4b", 0.5, 0.5, 0.5], ["F", "24e", 0.2636, 0, 0]], "relaxed_in": "r²SCAN", "before_relaxation": {"source": "a calculated one from the Open Quantum Materials Database", "space_group": "Fm-3m", "cell": {"a": 9.112}, "sites": [["Pb", "4a", 0, 0, 0], ["Pa", "4b", 0.5, 0.5, 0.5], ["F", "24e", 0.2611, 0, 0]]}}, "notes_on_the_results": {"notes": ["Another state ties with parallel spins, which are shown by convention.", "The lowest orders that were compared lie within 1 meV per magnetic atom of each other, so in this method the crystal would order only below about 10 K, if at all, unless other pairs of spins couple more strongly.", "Through its 6 F, Pb shares corners with 6 Pa. Through its 6 F, Pa shares corners with 6 Pb.", "The relaxed crystal is itself among the listed phases, one from OQMD.", "The magnetic order is undecided, since the lowest states are too close to rank with confidence.", "The gap depends on the order: in r²SCAN and on the same k-points, another state, with opposed spins and no net moment, has a gap that is 0.13 eV wider.", "The band gap is direct, at X. Both edges of the gap belong to the majority spin. The valence bands are as high at W, to within 0.01 eV. r²SCAN puts the filled 5f levels of protactinium too high and the empty ones too low, so the real gap may be much wider than r²SCAN's, as it was by 1.5 to 2 eV in our tests of three dioxides."]}, "run_times": {"relaxation_and_ground_state": ["The learned potential PET-MAD, first guess at the structure, which DFT may not use (8 atoms): 9 s on 4 vCPUs (Intel Xeon).", "r²SCAN single point, 6 runs: from 3 s (8 atoms, 4×4×4 k-mesh, light settings) to 8 s (8 atoms, 4×4×4 k-mesh, spin-polarised) on 4 vCPUs, summing to 31 s.", "r²SCAN single point (16 atoms, 108 k-points, spin-polarised): 4 s on 16 vCPUs (AMD EPYC).", "r²SCAN relaxation (8 atoms, 4×4×4 k-mesh, spin-polarised, 5 steps): 8 s on 4 vCPUs (AMD EPYC).", "r²SCAN single point with band energies, 4 runs (8 atoms, spin-polarised): from 9 s (3×3×3 k-mesh, bands at 13 k-points) to 15 s (6×6×6 k-mesh, bands at 15 k-points) on 4 vCPUs, summing to 50 s.", "r²SCAN+SOC single point with band energies (8 atoms, 3×3×3 k-mesh, bands at 13 k-points): 21 s on 4 vCPUs (Intel Xeon).", "r²SCAN+SOC single point with band energies (8 atoms, 3×3×3 k-mesh, with a search for the band edges over many further k-points): 4 s on 16 vCPUs (AMD EPYC).", "Together these used 10 vCPU-minutes."]}}